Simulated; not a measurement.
{"formula": "Tl2InGaTe4", "space_group": "I-42m", "property": "band gap", "method": {"name": "HSE06, without phonons or spin–orbit coupling, but for the values that name the coupling", "program": "dft", "known_error": "In our tests on 27 semiconductors to which it gave under 1 eV, HSE06 missed the measured gap by 0.2 eV on average."}, "notes": ["HSE06's band edges were sought on its k-mesh, at points where the ground state's bands lie at or near their edges, and where its own levels pointed to a narrower gap. So a place that symmetry doesn't fix is usually taken from those bands, and is only rough.", "The change that spin–orbit coupling makes to the gap is from HSE06 made self-consistent with it.", "In our tests on 16 gaps under 4 eV, HSE06 with the coupling was 0.2 eV narrower than measured on average, and it can be 1 eV narrower in an ionic crystal.", "Coordinates of k are in the reciprocal axes of the conventional cell."], "structure": {"cell": {"a": 8.494, "c": 7.043}, "sites": [["Tl", "4c", 0, 0.5, 0], ["In", "2a", 0, 0, 0], ["Ga", "2b", 0, 0, 0.5], ["Te", "8i", 0.1743, 0.1743, 0.2669]], "relaxed_in": "r²SCAN+rVV10", "starting_structure": "a calculated one from the Open Quantum Materials Database"}, "values": {"band_gap_eV": 0.93, "gap_type": "indirect", "valence_top_at": "zone-boundary point k = (1, 0, 0)", "conduction_bottom_at": "near k = (0.5, 0.5, 0.26)", "least_direct_gap_eV": 1.01, "least_direct_gap_at": "near k = (1, 0, 0.14)", "band_gap_with_spin_orbit_eV": 0.79, "gap_type_with_spin_orbit": "direct, or nearly so", "least_direct_gap_with_spin_orbit_eV": 0.79}, "measured": ["Measured on Tl2InGaTe4 (alloy, I4/mcm): band gap 0.88 eV (photocurrent spectrum).", "Measured on Tl2InGaTe4 (alloy, I4/mcm): band gap 0.85 eV (thermal gap from resistivity and Hall carrier density)."], "ground_state": {"method": "r²SCAN+rVV10", "program": "dft", "energy_above_hull_meV_per_atom": 3, "band_gap_eV": 0.68, "band_gap_with_spin_orbit_eV": 0.59, "magnetic_order": "none"}, "notes_on_the_results": {"notes": ["The coupling changes the ground state's gap by at most a third, and on average narrows its direct gaps by under a third of the least one, so the bands are taken not to be inverted by it."]}, "run_times": {"this_property": ["HSE06 single point with band energies, 2 runs (8 atoms): 20 s (45 k-points, bands at 5 k-points) and 27 s (4×4×4 k-mesh, bands at 4 k-points) on 16 vCPUs (AMD EPYC).", "HSE06+SOC single point with band energies (8 atoms, 45 k-points, bands at 3 k-points): 1.9 min on 32 vCPUs (AMD EPYC).", "Together these used 75 vCPU-minutes."]}}